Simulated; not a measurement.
{"title": "Selective deposition: MoCl₅ [molybdenum pentachloride] on a layer of the inhibitor aniline on W(110), with half a layer of O in threefold hollows (2×1)", "layer": {"each_molecule_binds_by": "aniline → C₆H₆N* + ½ H₂", "molecules_in_the_full_cell": 6, "molecules_per_nm2": 3.5, "note": "The layer is taken as given here, whether or not it would form and last at a process's temperature."}, "notation": "A star marks what is bound to the surface, and an inhibitor's group is written as its formula in square brackets.", "series": [{"series": "Selective deposition: MoCl₅ [molybdenum pentachloride] on a layer of aniline on each surface", "what_changes": "the surface"}, {"series": "Selective deposition: each precursor on a layer of aniline on W(110), with half a layer of O in threefold hollows (2×1)", "what_changes": "the precursor"}, {"series": "Selective deposition: MoCl₅ [molybdenum pentachloride] on a layer of each inhibitor on W(110), with half a layer of O in threefold hollows (2×1)", "what_changes": "the inhibitor"}], "method": {"slab": "The slab was cut from the bulk crystal, with 4 atomic layers. The lowest 2 are held at the bulk's places. Its pattern was then repeated in a wider cell. Learned potentials proposed the layer's packing. For this record DFT relaxed all but the 48 held atoms of the slab's 186 (W₉₆C₃₆H₃₆N₆O₁₂), in a periodic cell of 13.78 by 12.94 Å at 108° (1.70 nm²) that is 30 Å high. Those atoms and that height are the full layer's.", "dft": "Plane-wave PAW DFT, with a cutoff of 540 eV (around which the plane waves fade out), a 2×2 mesh of k-points shifted from Γ by 0.5 and 0.5 of a step, Gaussian smearing of 0.2 eV and a dipole correction. Each gas is one molecule in a box, at the same cutoff. Structures were converged on r²SCAN+rVV10's own forces, to 0.05 eV/Å, or at worst 0.1, unless a doubt says otherwise, by our optimiser, in which a learned potential only chooses the next point. Each energy is then a single point with a search for lower electronic states, magnetic ones included. The values in optB88-vdW and rev-vdW-DF2 are such single points on r²SCAN+rVV10's structures, and not those methods' own minima or saddles.", "search": "The structures were proposed by the potential PET-MAD (PET-MAD-S 1.6, learned from r²SCAN without spin), with D3(BJ) added. For binding, the whole precursor was dropped on the layer from up to 30 starts, and the lowest were briefly annealed with the layer. A reaction's own start counts as bound too, unless the potential's way in to it has a hump that would hinder it. A lower start behind such a hump is noted, or listed as a reaction if it binds by over 1.8 eV. Each search's energies count from the lowest, in DFT, of a few forms of the layer alone, among them any lower one that it had itself made. These reactions were searched, unless a note says otherwise: the sort that is fastest on the clean face and up to two others, at the roomiest places that the layer leaves, and the likeliest of a few sorts of attack on the inhibitor. For each, the precursor was lowered into the layer from up to 30 starts, held with its bonds half made, and annealed. The lowest structures were climbed to saddles, or scanned along those bonds. Where the top was low, the precursor was also drawn back out by stages, to look for a higher point on its way in. DFT then converged the best path's top and its products, but didn't follow the path between them. A saddle has a negative curvature in DFT along the reacting bonds, and may have soft unstable motions besides. Where none was reached, the top is a structure that springs held, without the springs' energy, which can lie above or below the true saddle. Where the way in has a top too, the values are for the one whose free energy at 500 K is estimated to be higher, and each rate takes whichever is higher by its own method and temperature. A second learned potential also annealed some of the best structures, and its structure is used where DFT found that clearly lower. A lower pose or path, or another reaction altogether, may exist.", "warnings": "The optimiser's points go through the program's interface for dynamics, which can warn of a trajectory's energy whenever the search jumps to an unrelated structure. A real change of electronic state at a given structure shows against its single point, and is then listed as a doubt.", "states": "All of these are r²SCAN+rVV10's, unless a key names another method. An atom's number is its place in the cell, and a bonded neighbour is any atom within about 1.3 times the sum of the covalent radii, which at a saddle can be a mere contact. Energies count from the surface before the step, with any arriving gas far away. Atoms' moments are Hirshfeld's. The dipole is the whole cell's, and is positive where its positive end is on top. The room above a site is the mean distance to the inhibitors' nearest heavy atom from points 1.5, 3 and 4.5 Å above it, each counted up to 6 Å. Positions are those of the precursor and the atoms that hold it, with the vacuum along +z.", "rates": "Rates are by transition-state theory, from each named method's energies on r²SCAN+rVV10's structures, with a value for each temperature. The spread is the range of the methods' logarithms. rev-vdW-DF2 and optB88-vdW are close kin, so their agreement shows little. Gases are ideal, with their translation, rigid rotation, symmetry number and spin. Vibrations from the clean face are r²SCAN+rVV10's harmonic ones for the same sort of state without the inhibitor, so they leave out any entropy that crowding takes. Estimated vibrations come from a rule of ours, which turns a gas's rigid motions into soft vibrations and is fitted to calculated ones, so their prefactors are only typical ones. On 919 calculated states, most of them outside that fit, it misses the free energy's thermal part by 12% on average (about 13-fold in a rate at 280 °C), and by far more with bulky ligands, so it's shifted to match a like calculated state where there is one. Every site is taken to cover 0.2 nm², to match the calculated one, to ignore its neighbours and to trap each molecule that strikes it while it's empty. Desorption follows from that by detailed balance. “At once” marks a constant over kT/h, about 10¹³ s⁻¹, where this theory fails and no spread is given. A reaction's rate is how fast an unreacted site is converted for good, if that were its only reaction. A product can fall back until its by-product leaves, or until a further step uses it up, which is assumed to take a second. Only the time that a site spends unreacted is counted, so a rate can exceed that step's. A reaction with no barrier, whose product lies below the bound molecule, is taken straight from the gas, with no wait as that molecule, so its rate is an upper limit. The rate includes the wait for a molecule, so it can't exceed the collisions, and methods that all reach that limit may still differ on the barrier. Tunnelling, other conformers and a weakly bound molecule's free gliding are left out, so the spread isn't the whole error. These are single steps on an ideal face, and not rates of growth."}, "known_errors": ["This method's transition states missed our check against measurements: r²SCAN+rVV10 put 18 of 19, mostly of small molecules on silicon and metals, lower against the gas than experiments do, and was off by 0.38 eV on average (76% of their mean size, or 3.7 decades in a rate at 250 °C), and rev-vdW-DF2 by 0.30 eV (59%). A second check judged r²SCAN+rVV10's mean errors by pass marks that we fixed beforehand. Its measurements are mostly of small molecules, and its desorptions mostly of weakly bound ones, near 200 K. The 55 free-energy barriers to desorption from metals were 22% off, mostly too high, which passes, but is no better than guessing one value for all (rev-vdW-DF2 was 30% off, mostly too low, and misses). Without Au and Ag r²SCAN+rVV10's error is 32%, which would miss. The 31 on bare oxides and graphite were 18% off, which passes (rev-vdW-DF2 was 29% off, and misses). The 20 prefactors of desorption were 1.5 decades off, mostly too high, which only just passes, but is no better than guessing one value for all. The 16 free-energy barriers to a first reaction on metals were 26% off, mostly too low, which misses (rev-vdW-DF2 was 26% off, mostly too low, and misses). The 14 free-energy barriers to a layer's decomposition on metals were 51% off, mostly too high, which misses, and is no better than guessing one value for all (rev-vdW-DF2 was 50% off, and misses). The worst was four times too high, in a perfect layer that left its fragments no free site, and 3 more layers gave no value. The 10 chances that a precursor reacts at a collision were 4.2 decades off, too high in 8, which misses, and is no better than guessing one value for all (rev-vdW-DF2 was 4.0 decades off, too high in 8, and misses). About half of those references are our estimates from the dose that saturates a face, whereas the calculation is for its best site. The 12 chances that H₂ or CH₄ reacts at a collision with a metal were 1.6 decades off, too high in 12, which passes (rev-vdW-DF2 was 1.0 decades off, too high in 10, and passes). The 43 full layers' densities were 27% off, which misses. On metals the outcome was right for 42 of 43 molecules that react on heating, and 18 of 27 that leave whole, which misses. Another 5 of its slowest cases hadn't ended. No rate was checked for a precursor of Mo, Ru or Hf, on a native oxide, or for any precursor on a layer.", "The layer is one packing in a small periodic cell, on an ideal slab, and a missing molecule repeats in every cell. A real layer has a range of gaps, and boundaries and dirt, and can spread aside to make room. A co-reactant can also change it, as by hydrolysing a silane's remaining ligands. So these numbers don't say whether a real film grows. No barrier in a layer has been checked against a measurement.", "Forty cases on layers were searched again, from another seed and with twice the effort. In r²SCAN+rVV10, 76 bound states moved by 0.06 eV on average (5% of the binding), and three were lower by 0.2 to 0.9 eV. 126 reactions' tops moved by 0.15 eV (13% of their mean distance from the gas's level): 12 were lower by 0.2 to 1.3 eV, and 14 higher by 0.2 to 1.0. So the fastest rate at 250 °C moved over a hundredfold on 17 of 75 faces. Both searches share their potentials and their rules for sites, and can miss the same path.", "Outside the rates, energies are electronic ones, extrapolated to no smearing, with no zero-point, thermal or entropy terms and no spin–orbit coupling. They hold for this slab and coverage, and the slab's size wasn't varied for this case.", "These are calculated steps on ideal slabs, and no forecast of whether or where a film grows, even where the methods agree. A rule that we built on such steps called 22 of 50 published cases of selective deposition rightly (44%), where always saying “no selectivity” gets 25."], "on_the_full_layer": {"the_layer_alone": {"room_above_the_roomiest_site_Å": 2.3, "work_function_eV": 3.99, "dipole_e_Å": 1.04}, "binding": {"doubts": ["Some of these results are doubtful; see the notes after them."], "value": {"quantity": "adsorption energy of the whole precursor, which is negative where it binds", "eV": {"r²SCAN+rVV10": -1.0, "optB88-vdW": -0.98, "rev-vdW-DF2": -0.79}, "agreement": "The slab's 3 methods with dispersion agree on the sign, and span 0.21 eV, or 21% of r²SCAN+rVV10's value."}, "held_by": "the charge that it has traded with the surface, with no bond or hydrogen bond, going by distances", "shortest_distances_Å": {"its Cl to an inhibitor's H": 2.69}, "height_of_its_Mo_above_the_undisturbed_layer's_highest_heavy_atom_Å": 3.1, "bader_charge_of_the_bound_molecule_e": -0.54, "notes_on_the_results": {"doubts": ["The bound precursor is partly or wholly an ion, with no bond to the face or the layer. Such ions repel, so this binding holds only for about one to a cell, and doesn't show that they would fill the sites. No hybrid checked that transfer of charge, which semilocal functionals tend to overstate."]}}, "reactions": [{"sort": "a reaction in which its Mo–Cl bond parts", "equation": "MoCl₅ → MoCl₄* + Cl*, where the product has changes beyond this equation (1 more Cl parted from the Mo)"}, {"sort": "scission of its Mo–Cl bond", "equation": "MoCl₅ → MoCl₄* + Cl*"}, {"sort": "an attack at the N that anchors the inhibitor, with a ligand going to the face's W", "equation": "[C₆H₆N]* + MoCl₅ → Cl* + [C₆H₆N]MoCl₄"}], "rates": {"celsius": [250, 400, 550], "gas_pressure_Pa": 10, "log10_collisions_with_a_site_per_second": [4.1, 4.1, 4.0], "the_whole_molecule": {"vibrations": "estimated", "entropy_of_adsorption_J_per_mol_K_at_400_C_and_1_bar": -172, "desorption": {"log10_prefactor_per_second_at_400_C": 16.8, "arrhenius_activation_energy_eV_at_400_C": {"r²SCAN+rVV10": 0.86, "rev-vdW-DF2": 0.64, "optB88-vdW": 0.83}, "log10_rate_constant_per_second": {"r²SCAN+rVV10": [8.5, 10.4, 11.6], "rev-vdW-DF2": [10.6, 12.0, 12.9], "optB88-vdW": [8.8, 10.6, 11.7], "spread": [2.1, 1.6, 1.3]}}, "log10_share_of_sites_taken_if_it_did_not_react": {"r²SCAN+rVV10": [-4.4, -6.3, -7.5], "rev-vdW-DF2": [-6.5, -7.9, -8.8], "optB88-vdW": [-4.6, -6.5, -7.7], "spread": [2.1, 1.6, 1.3]}}, "reactions": [{"equation": "MoCl₅ → MoCl₄* + Cl*, where the product has changes beyond this equation (1 more Cl parted from the Mo)"}, {"equation": "MoCl₅ → MoCl₄* + Cl*"}, {"equation": "[C₆H₆N]* + MoCl₅ → Cl* + [C₆H₆N]MoCl₄, where the inhibitor's group is in square brackets", "vibrations": "estimated", "over_its_transition_state_from_the_bound_molecule": {"log10_prefactor_per_second_at_400_C": 12.4, "arrhenius_activation_energy_eV_at_400_C": {"r²SCAN+rVV10": 1.1, "rev-vdW-DF2": 1.44, "optB88-vdW": 1.38}, "log10_rate_constant_per_second": {"r²SCAN+rVV10": [1.8, 4.2, 5.7], "rev-vdW-DF2": [-1.5, 1.6, 3.6], "optB88-vdW": [-0.8, 2.1, 4.0], "spread": [3.3, 2.6, 2.1]}}, "log10_reverse_rate_constant_per_second": {"r²SCAN+rVV10": [8.6, 9.6, 10.3], "rev-vdW-DF2": [8.4, 9.5, 10.2], "optB88-vdW": [8.6, 9.6, 10.3], "spread": [0.2, 0.1, 0.1]}, "log10_chance_that_a_colliding_molecule_reacts_before_it_leaves": {"r²SCAN+rVV10": [-6.7, -6.2, -5.9], "rev-vdW-DF2": [-12.1, -10.4, -9.3], "optB88-vdW": [-9.6, -8.5, -7.7], "spread": [5.4, 4.2, 3.4]}, "log10_rate_per_site_per_second_if_it_were_the_only_reaction": {"r²SCAN+rVV10": [-2.6, -2.2, -1.8], "rev-vdW-DF2": [-7.9, -6.3, -5.2], "optB88-vdW": [-5.5, -4.4, -3.7], "spread": [5.3, 4.1, 3.4]}}]}}, "on_the_layer_with_one_molecule_missing": {"the_layer_alone": {"room_above_the_roomiest_site_Å": 3.4, "work_function_eV": 4.06, "dipole_e_Å": 0.98}, "binding": {"value": {"quantity": "adsorption energy of the whole precursor, which is negative where it binds", "eV": {"r²SCAN+rVV10": -2.49, "optB88-vdW": -2.19, "rev-vdW-DF2": -1.92}, "agreement": "The slab's 3 methods with dispersion agree on the sign, and span 0.57 eV, or 23% of r²SCAN+rVV10's value."}, "held_by": "bonding of its Cl to the face's W and hydrogen bonding of its Cl to an inhibitor's H", "shortest_distances_Å": {"its Cl to an inhibitor's H": 2.04, "its Cl to the face's W": 2.6}, "height_of_its_Mo_above_the_undisturbed_layer's_highest_heavy_atom_Å": -0.7, "bader_charge_of_the_bound_molecule_e": -0.77}, "reactions": [{"sort": "a reaction in which its Mo–Cl bond parts", "equation": "MoCl₅ → MoCl₄* + Cl*", "outcome": "DFT converged a saddle. On the way in between the inhibitors, the potential found no hump that lay above both its own top of the reaction and a level 1.1 eV under the gas.", "doubts": ["Some of these results are doubtful; see the notes after them."], "values": [{"quantity": "energy of the saddle, from the layer and the gas apart", "eV": {"r²SCAN+rVV10": -2.22, "optB88-vdW": -1.71, "rev-vdW-DF2": -1.53}, "agreement": "The slab's 3 methods with dispersion agree on the sign, and span 0.69 eV, or 31% of r²SCAN+rVV10's value."}, {"quantity": "barrier, from the bound precursor to the saddle", "eV": {"r²SCAN+rVV10": 0.26, "optB88-vdW": 0.48, "rev-vdW-DF2": 0.39}, "agreement": "The slab's 3 methods with dispersion span 0.22 eV, or 85% of r²SCAN+rVV10's value."}, {"quantity": "reaction energy with all the products on the surface, from the layer and the gas apart", "eV": {"r²SCAN+rVV10": -2.58, "optB88-vdW": -1.96, "rev-vdW-DF2": -1.82}, "agreement": "The slab's 3 methods with dispersion agree on the sign, and span 0.76 eV, or 29% of r²SCAN+rVV10's value."}], "notes": ["optB88-vdW's values are less sure, since the program warned of the reaction's top and the products on the surface (density in vacuum).", "rev-vdW-DF2's values are less sure, since the program warned of the reaction's top and the products on the surface (density in vacuum)."], "states": [{"state": "the reaction's top", "energy_eV": -2.22, "lengths_Å": {"Mo174–Cl176": 3.21, "Cl176–W77": 2.54, "Mo174–O98": 2.6}, "height_of_its_Mo_above_the_undisturbed_layer's_highest_heavy_atom_Å": -2.0, "bonded_neighbours_Å": {"W77": "O101 2.05, Cl176 2.54, 10 W at 2.66 to 3.28", "O98": "W86 2.02, W74 2.09, W88 2.13", "Mo174": "Cl179 2.26, Cl177 2.29, Cl178 2.31, Cl175 2.55, O106 2.34, W86 3.23", "Cl176": "W77 2.54, W94 2.57"}, "bader_charges_e": {"W77": 0.55, "O98": -1.19, "Mo174": 1.75, "Cl176": -0.58}, "moments_muB": {"cell": 2.43, "W77": 0.0, "O98": 0.01, "Mo174": 1.99, "Cl176": 0.01}, "work_function_eV": 4.67, "dipole_e_Å": 0.41}, {"state": "the products on the surface", "energy_eV": -2.58, "lengths_Å": {"Mo174–Cl176": 3.74, "Cl176–W77": 2.48, "Mo174–O98": 2.17}, "height_of_its_Mo_above_the_undisturbed_layer's_highest_heavy_atom_Å": -2.1, "bonded_neighbours_Å": {"W77": "O101 2.05, Cl176 2.48, 10 W at 2.65 to 3.27", "O98": "W86 2.06, W74 2.11, W88 2.15, Mo174 2.17", "Mo174": "O98 2.17, O106 2.32, Cl179 2.28, Cl178 2.31, Cl177 2.32, Cl175 2.66, W86 3.15", "Cl176": "W77 2.48, W94 2.54"}, "bader_charges_e": {"W77": 0.57, "O98": -1.22, "Mo174": 1.8, "Cl176": -0.55}, "moments_muB": {"cell": 2.51, "W77": 0.0, "O98": 0.02, "Mo174": 2.03, "Cl176": 0.0}, "work_function_eV": 4.66, "dipole_e_Å": 0.42}], "notes_on_the_results": {"doubts": ["Its saddle wasn't followed down to the reactants and the products.", "The relaxation of the products on the surface stopped short, with a largest force of 0.12 eV/Å, so its energy is too high."]}}, {"sort": "the reaction of a pose as DFT relaxed it", "equation": "MoCl₅ → its products* (Mo–Cl parted)", "outcome": "A pose that the learned potential had reached from the gas, with springs keeping the precursor whole, reacted as DFT relaxed it. No barrier before that pose was searched for.", "values": [{"quantity": "reaction energy with all the products on the surface, from the layer and the gas apart", "eV": {"r²SCAN+rVV10": -2.9, "optB88-vdW": -2.26, "rev-vdW-DF2": -2.03}, "agreement": "The slab's 3 methods with dispersion agree on the sign, and span 0.87 eV, or 30% of r²SCAN+rVV10's value."}], "states": [{"state": "the products on the surface", "energy_eV": -2.9, "height_of_its_Mo_above_the_undisturbed_layer's_highest_heavy_atom_Å": -1.8, "bonded_neighbours_Å": {"Mo174": "O106 2.27, Cl175 2.30, Cl176 2.30, Cl178 2.33, Cl179 2.56, Cl177 2.71"}, "bader_charges_e": {"Mo174": 1.72}, "moments_muB": {"cell": 2.81, "Mo174": 2.2}, "work_function_eV": 4.95, "dipole_e_Å": 0.15}], "positions_Å": {"the products on the surface": "W73 -0.44 8.26 12.65; W75 -2.32 10.33 12.67; W77 1.35 6.26 12.68; W86 -2.89 7.16 12.71; W94 -1.06 5.14 12.76; O106 -2.64 5.50 14.02; Mo174 -2.04 6.27 16.07; Cl175 -4.22 6.40 16.77; Cl176 -1.52 4.30 17.15; Cl177 -1.89 8.62 14.73; Cl178 -1.17 7.54 17.82; Cl179 0.29 6.12 15.01"}}], "not_searched": ["No further reaction was searched, since in the learned potential the precursor reacts freely with the face itself."], "rates": {"celsius": [250, 400, 550], "gas_pressure_Pa": 10, "log10_collisions_with_a_site_per_second": [4.1, 4.1, 4.0], "the_whole_molecule": {"vibrations": "estimated", "entropy_of_adsorption_J_per_mol_K_at_400_C_and_1_bar": -187, "desorption": {"log10_prefactor_per_second_at_400_C": 17.6, "arrhenius_activation_energy_eV_at_400_C": {"r²SCAN+rVV10": 2.34, "rev-vdW-DF2": 1.77, "optB88-vdW": 2.04}, "log10_rate_constant_per_second": {"r²SCAN+rVV10": [-5.0, 0.1, 3.3], "rev-vdW-DF2": [0.5, 4.3, 6.7], "optB88-vdW": [-2.1, 2.3, 5.1], "spread": [5.5, 4.2, 3.4]}}, "log10_share_of_sites_taken_if_it_did_not_react": {"r²SCAN+rVV10": [0.0, 0.0, -0.1], "rev-vdW-DF2": [0.0, -0.4, -2.7], "optB88-vdW": [0.0, 0.0, -1.1], "spread": [0.0, 0.4, 2.6]}}, "reactions": [{"equation": "MoCl₅ → MoCl₄* + Cl*", "note": "By r²SCAN+rVV10 at 250 °C its product mostly falls back, so its rate rests on the assumed further step, and would be higher if that is quicker.", "vibrations": "from the clean face and estimated", "over_its_transition_state_from_the_bound_molecule": {"log10_prefactor_per_second_at_400_C": 13.2, "log10_rate_constant_per_second": {"r²SCAN+rVV10": [10.1, 10.8, 11.2], "rev-vdW-DF2": [8.9, 9.9, 10.5], "optB88-vdW": [8.0, 9.2, 9.9], "spread": [2.1, 1.6, 1.3]}}, "log10_rate_per_site_per_second_if_it_were_the_only_reaction": {"r²SCAN+rVV10": [0.9, 0.7, 0.5], "rev-vdW-DF2": [-0.9, -1.2, -3.3], "optB88-vdW": [-2.2, -1.7, -2.4], "spread": [3.1, 2.4, 3.8]}}, {"equation": "MoCl₅ → its products* (Mo–Cl parted)", "note": "No barrier was found on the path to its product. By r²SCAN+rVV10 at 550 °C its product mostly falls back, so its rate rests on the assumed further step, and would be higher if that is quicker.", "vibrations": "estimated", "log10_rate_of_first_reaching_its_product_per_site_per_second": {"r²SCAN+rVV10": [4.1, 4.1, 4.0], "rev-vdW-DF2": [4.1, 4.1, 4.0], "optB88-vdW": [4.1, 4.1, 4.0], "spread": [0.0, 0.0, 0.0]}, "log10_rate_per_site_per_second_if_it_were_the_only_reaction": {"r²SCAN+rVV10": [4.1, 4.1, 3.3], "rev-vdW-DF2": [4.1, 0.6, -2.0], "optB88-vdW": [4.1, 2.3, -0.6], "spread": [0.0, 3.5, 5.3]}}]}}, "run_times": ["annealing of the layer with the learned potential PET-MAD and D3(BJ), 2 runs (173 to 186 atoms): 436 to 450 s each on 16 vCPUs (AMD EPYC).", "search for the precursor's poses on the layer with the learned potential PET-MAD and D3(BJ), 2 runs (179 to 192 atoms): 934 to 1,005 s each on 16 vCPUs (AMD EPYC).", "search for the precursor's reaction in the layer with the learned potential PET-MAD and D3(BJ), 4 runs (179 to 192 atoms): 2,460 to 4,243 s each on 16 vCPUs (AMD EPYC).", "r²SCAN+rVV10 relaxation of a molecule in the DFT code, with the learned potential PET-MAD choosing the steps (6 atoms): 104 s on 8 vCPUs (AMD EPYC).", "r²SCAN+rVV10 single point of a molecule in the DFT code, with a search for lower electronic states (6 atoms): 59 s on 8 vCPUs (AMD EPYC).", "r²SCAN+rVV10 relaxation, with the learned potential PET-MAD choosing the steps, 13 runs (179 to 192 atoms): 524 to 1,901 s each on 32 vCPUs (AMD EPYC, Intel Xeon).", "anneals by molecular dynamics, and relaxations with a learned potential, and not DFT, 7 runs (179 to 192 atoms): 75 to 160 s each on one shared H100.", "r²SCAN+rVV10 single point, with a search for lower electronic states, 12 runs (179 to 192 atoms): 446 to 1,111 s each on 32 vCPUs (AMD EPYC, Intel Xeon).", "r²SCAN+rVV10 relaxation, with the learned potential PET-MAD choosing the steps, 6 runs (173 to 186 atoms): 111 to 457 s each on 16 vCPUs (AMD EPYC, Intel Xeon).", "r²SCAN+rVV10 single point, with a search for lower electronic states, 5 runs (173 to 186 atoms): 1,202 to 4,218 s each on 16 vCPUs (AMD EPYC, Intel Xeon).", "r²SCAN+rVV10 held relaxation, with the learned potential PET-MAD choosing the steps, 2 runs (192 atoms): 768 to 1,276 s each on 32 vCPUs (AMD EPYC, Intel Xeon).", "r²SCAN+rVV10 search for a saddle in the DFT code, with the learned potential PET-MAD choosing the steps, 5 runs (179 to 192 atoms): 1,324 to 6,283 s each on 32 vCPUs (AMD EPYC, Intel Xeon).", "r²SCAN+rVV10 relaxation of a molecule in the DFT code, with the learned potential PET-MAD choosing the steps, 2 runs (18 atoms): 53 to 63 s each on 16 vCPUs (AMD EPYC).", "r²SCAN+rVV10 single point of a molecule in the DFT code, with a search for lower electronic states, 2 runs (18 atoms): 34 to 36 s each on 16 vCPUs (AMD EPYC).", "rev-vdW-DF2 single point, with a search for lower electronic states, 5 runs (173 to 186 atoms): 615 to 1,079 s each on 16 vCPUs (AMD EPYC, Intel Xeon).", "optB88-vdW single point, with a search for lower electronic states, 5 runs (173 to 186 atoms): 650 to 2,143 s each on 16 vCPUs (AMD EPYC, Intel Xeon).", "rev-vdW-DF2 single point of a molecule in the DFT code, with a search for lower electronic states (6 atoms): 35 s on 8 vCPUs (AMD EPYC).", "optB88-vdW single point of a molecule in the DFT code, with a search for lower electronic states (6 atoms): 36 s on 8 vCPUs (AMD EPYC).", "rev-vdW-DF2 single point, with a search for lower electronic states, 12 runs (179 to 192 atoms): 327 to 1,217 s each on 32 vCPUs (AMD EPYC, Intel Xeon).", "optB88-vdW single point, with a search for lower electronic states, 12 runs (179 to 192 atoms): 267 to 751 s each on 32 vCPUs (AMD EPYC, Intel Xeon).", "rev-vdW-DF2 single point of a molecule in the DFT code, with a search for lower electronic states (18 atoms): 35 s on 16 vCPUs (AMD EPYC).", "optB88-vdW single point of a molecule in the DFT code, with a search for lower electronic states (18 atoms): 113 s on 16 vCPUs (Intel Xeon)."]}